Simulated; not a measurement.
{"formula": "NaLi2CuBr4", "space_group": "I-42m", "property": "spin–orbit splittings at the band edges", "method": {"name": "r²SCAN with spin–orbit coupling", "program": "dft", "known_error": "In our tests on 11 semiconductors with no atom heavier than tellurium, r²SCAN's split-off energies were typically 5% under the measured ones (in Carrier and Wei, arXiv:cond-mat/0403409), while its gaps are usually too narrow, and its spin splittings have had only one test against measurement (Sakano et al., arXiv:1205.3005)."}, "notes": ["The bands, and so the gap, were made self-consistent with spin–orbit coupling, with no atom moved.", "Coordinates of k are in the reciprocal axes of the conventional cell.", "The remaining notes are on the crystal's structure and ground state.", "r²SCAN binds monovalent Cu in halides too weakly against divalent Cu and the metal, by 0.3 to 0.5 eV for each Cu atom in our tests against measurement. So it makes the real CuCl, CuBr and CuI unstable, and halides with less Cu too stable.", "r²SCAN+rVV10 puts Cu's and Ag's filled d levels too high, so such a compound's gap is typically 1 to 2 eV too narrow, and can close."], "values": {"r²SCAN_gap_without_the_coupling_eV": 2.73, "r²SCAN_gap_with_the_coupling_eV": 2.7, "valence_top_at": "zone-boundary point k = (0.5, 0.5, 0)", "conduction_bottom_at": "Γ", "valence_spin_splitting_meV": 0, "valence_spin_splitting_coefficient_α_eV_Å": "under 0.05", "conduction_spin_splitting_meV": 0, "conduction_spin_splitting_coefficient_α_eV_Å": "under 0.05"}, "structure": {"cell": {"a": 6.039, "c": 11.353}, "sites": [["Na", "2a", 0, 0, 0], ["Li", "4d", 0, 0.5, 0.25], ["Cu", "2b", 0, 0, 0.5], ["Br", "8i", 0.2263, 0.2263, 0.3675]], "relaxed_in": "r²SCAN+rVV10", "starting_structure": "a calculated one from the Alexandria database"}, "ground_state": {"method": "r²SCAN+rVV10", "program": "dft", "energy_above_hull_meV_per_atom": 66, "magnetic_order": "none"}, "notes_on_the_results": {"notes": ["Without the coupling, the valence edge at Γ has three levels within 110 meV. With it, the second pair of levels there lies 12 meV lower than the first, and the third 111 meV lower. The closest fit to one threefold level has a split-off energy of 16 meV. That doesn't count as a value, since the fit misses one of the levels by 4.3 meV.", "Without the coupling, the conduction edge isn't a threefold level that lies clear of the other bands, so it gets no split-off energy.", "Spins at the valence edge: the band's two branches lie within 1 meV of each other. Near the zone-boundary point k = (0.5, 0.5, 0) they have no splitting that is linear in k, or one with a coefficient under 0.05 eV Å. The fit gives about 0.005, which is too small to be resolved here.", "Spins at the conduction edge: the band's two branches lie within 1 meV of each other. Near Γ they have no splitting that is linear in k, or one with a coefficient under 0.05 eV Å. The fit gives about 0.010, which is too small to be resolved here."]}, "run_times": {"this_property": ["r²SCAN single point, 2 runs (8 atoms): 10 s (75 k-points) and 13 s (200 k-points) on 4 vCPUs (Intel Xeon).", "r²SCAN single point with band energies, 2 runs (8 atoms, 75 k-points): 11 s (bands at 3 k-points) and 16 s (bands at 49 k-points) on 4 vCPUs (Intel Xeon).", "r²SCAN+SOC single point with band energies (8 atoms, 75 k-points, with a search for the band edges over many further k-points): 28 s on 16 vCPUs (Intel Xeon).", "Together these used 11 vCPU-minutes."]}}